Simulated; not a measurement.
{"formula": "Ba3Ag4Au2", "space_group": "C2/m", "property": "plasma frequency and Fermi velocity", "method": {"name": "r²SCAN", "program": "The DFT code and BoltzTraP2 26.3.1", "known_error": "In our tests on 28 metals, its plasma frequencies missed the measured ones by 13% in the median and were mostly too high, most of all in the magnets Fe and FeSn, at 1.7 and 2.6 times the measured."}, "notes": ["BoltzTraP2 interpolated the bands from 1675 irreducible k-points. The sums over the Fermi surface are at 300 K, without spin–orbit coupling. The plasma frequency is Drude's, unscreened. All electrons are taken to have one mean free path λ, which isn't calculated. Correlations that make electrons heavier are left out."], "structure": {"cell": {"a": 12.045, "b": 4.83, "c": 9.442, "beta": 106.98}, "sites": [["Ba", "2a", 0, 0, 0], ["Ba", "4i", 0.3303, 0, 0.3374], ["Ag", "4i", 0.051, 0, 0.3863], ["Ag", "4i", 0.2767, 0, 0.9439], ["Au", "4i", 0.3911, 0, 0.7242]], "relaxed_in": "r²SCAN", "starting_structure": "a calculated one from the Alexandria database"}, "values": {"plasma_frequency_eV": 3.72, "rms_fermi_velocity_1e5_m_per_s": 7.0, "resistivity_times_mean_free_path_1e-16_ohm_m2": 25.7, "lowest_plasma_frequency_eV": 2.96, "highest_plasma_frequency_eV": 4.08, "resistivity_times_mean_free_path_along_best_axis_1e-16_ohm_m2": 21.8, "resistivity_times_mean_free_path_along_worst_axis_1e-16_ohm_m2": 38.3}, "ground_state": {"method": "r²SCAN", "program": "dft", "energy_above_hull_meV_per_atom": 0, "magnetic_order": "none"}, "notes_on_the_results": {"notes": ["The plasma frequency is 4.08 eV along b, 4.02 at 10° from [10−1] and 2.96 at 5° from [101], with a root mean square of 3.72. On their own k-mesh, these sums have 0.32 states per eV and atom at the Fermi level.", "The resistivity times λ is 21.8 × 10⁻¹⁶ Ω m² along b, 22.4 at 8° from [10−1] and 38.3 at 6° from [101], with a harmonic mean of 25.7."]}, "run_times": {"this_property": ["r²SCAN single point with band energies, 8 runs (9 atoms, 192 k-points): from 14 s (bands at 82 k-points) to 53 s (bands at 837 k-points) on 16 vCPUs (AMD EPYC), summing to 3.5 min.", "BoltzTraP2, band interpolation and Boltzmann transport, 4 runs (9 atoms, 6 bands): from 4 s (82 irreducible k-points) to 18 s (1,675 irreducible k-points) on 4 vCPUs (AMD EPYC), summing to 37 s.", "Together these used 59 vCPU-minutes."]}}